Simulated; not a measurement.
{"formula": "CuPdF5", "space_group": "Immm", "property": "relaxed structure and formation energy", "method": {"name": "r²SCAN", "program": "dft", "known_error": "On oxides and halides in our tests, it missed measured formation enthalpies by 0.07 eV per atom and volumes by 1% on average. Its competing phases and elements may have used any of our builds. Put on one zero, their energies agreed within 0.13 meV per atom in nine of ten, but about one magnetic run in fifty ended in another state."}, "notes": ["A learned potential took the relaxation's first steps, and DFT finished it. No distortion of lower symmetry was looked for, except any that an order of spins or orbitals brings, so the crystal may be unstable against one.", "The hull is built from a list of measured and predicted phases of these elements, in the same method. Most of those were relaxed by a learned potential and then loosely by DFT, which in a few left the potential's cell as it was.", "In our tests the cohesive energies of 22 transition metals missed by 0.4 eV per atom on average, and a compound carries its elements' errors in proportion.", "A label such as F1 counts that element's sites, in the structure's order.", "The formation energy is relative to fcc Cu, fcc Pd (ferromagnetic in r²SCAN, unlike the real metal; the moments lower that metal by about 10 meV per Pd atom) and F₂ molecules.", "Our list of phases has no other structure of this formula, so none was compared.", "Its gap is called direct or indirect in the zone of the magnetic cell, which is 4 times as large as the crystal's primitive cell and folds its bands.", "r²SCAN can choose the wrong magnetic order, or give one to a crystal that really has none."], "caution": "Some of these results are doubtful; see the notes after them.", "values": {"formation_energy_eV_per_atom": -1.57, "energy_above_hull_meV_per_atom": 63, "cohesive_energy_eV_per_atom": 3.34, "band_gap_eV": 0.07, "gap_is_direct": false, "least_direct_gap_eV": 0.4, "density_g_per_cm3": 4.82, "volume_Å3_per_atom": 13.05, "magnetic_order": "antiferromagnetic", "kind_of_order_is_decided_in_this_method": true, "net_moment_μB_per_formula_unit": 0.0, "dimensions_of_bonding": 3, "is_polar": false, "nearest_neighbours_Å": {"Cu–F": 1.81, "Pd–F": 1.95}, "neighbours": {"Cu": "6 F (2 at 1.81, 2 at 1.99 and 2 at 2.01 Å) [CuF₆ octahedron, uneven bonds]", "Pd": "6 F (2 at 1.95 and 4 at 2.17 Å)", "F1": "2 Cu at 1.81 Å (180° apart)", "F2": "1 Cu at 1.99 Å and 2 Pd at 2.17 Å", "F3": "1 Pd at 1.95 Å and 1 Cu at 2.01 Å (Pd–F–Cu 180°)"}, "shortest_distances_of_other_pairs_Å": {"Cu–Cu": 3.61, "Pd–Pd": 3.61, "Cu–Pd": 3.67}, "lowest_mixture_of_other_formulas": [{"formula": "PdF3", "space_group": "R-3", "share_of_atoms": 0.571, "formation_energy_eV_per_atom": -1.483, "structure_is_from": "our own calculations"}, {"formula": "CuF2", "space_group": "P2_1/c", "share_of_atoms": 0.429, "formation_energy_eV_per_atom": -1.833, "structure_is_from": "the Materials Project"}], "energy_above_that_mixture_meV_per_atom": 63}, "structure": {"cell": {"a": 3.61, "b": 6.396, "c": 7.91}, "sites": [["Cu", "2a", 0, 0, 0], ["Pd", "2c", 0.5, 0.5, 0], ["F", "2b", 0, 0.5, 0.5], ["F", "4g", 0, 0.3105, 0], ["F", "4i", 0, 0, 0.2537]], "relaxed_in": "r²SCAN", "before_relaxation": {"source": "a calculated one from the Alexandria database", "space_group": "Immm", "cell": {"a": 3.633, "b": 6.562, "c": 7.968}, "sites": [["Cu", "2a", 0, 0, 0], ["Pd", "2c", 0.5, 0.5, 0], ["F", "2b", 0, 0.5, 0.5], ["F", "4g", 0, 0.3162, 0], ["F", "4i", 0, 0, 0.2514]]}}, "notes_on_the_results": {"notes": ["Through its 6 F, Cu shares corners with 2 Cu (Cu–F–Cu 180°) and 6 Pd. Through its 6 F, Pd shares edges with 2 Pd, and corners with 6 Cu.", "In its magnetic order, a distortion shifts atoms by up to 0.01 Å, which is averaged out in the structure that is given.", "Without a U, the gap in r²SCAN of a compound with moments on an open d shell can be several times too narrow."]}, "run_times": {"relaxation_and_ground_state": ["The learned potential PET-MAD, first guess at the structure, which DFT may not use (7 atoms): 13 s on 4 vCPUs (AMD EPYC).", "r²SCAN single point, 6 runs: from 7 s (7 atoms, 256 k-points, light settings) to 13 s (14 atoms, 128 k-points, spin-polarised, light settings) on 4 vCPUs (AMD EPYC), summing to 60 s.", "r²SCAN single point, 10 runs (spin-polarised): from 8 s (14 atoms, 128 k-points, light settings) to 18 s (28 atoms, 120 k-points) on 16 vCPUs (AMD EPYC), summing to 1.9 min.", "r²SCAN relaxation (7 atoms, 432 k-points, spin-polarised, 11 steps): 2.3 min on 16 vCPUs (AMD EPYC).", "r²SCAN relaxation, 2 runs (spin-polarised): 24 s (14 atoms, 243 k-points, 7 steps) and 48 s (28 atoms, 120 k-points, 9 steps) on 16 vCPUs (AMD EPYC).", "r²SCAN single point with band energies, 6 runs (28 atoms, 120 k-points, spin-polarised): from 21 s (bands at 7 k-points) to 51 s (bands at 95 k-points) on 16 vCPUs (AMD EPYC), summing to 3.2 min.", "Together these used 2.4 vCPU-hours."]}}